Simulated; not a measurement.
{"formula": "LaAgOTe", "space_group": "P4/nmm", "property": "point defect", "of": {"defect": "O vacancy"}, "method": {"name": "DD-RSH-CAM supercell at one k-point, with the atoms held where r²SCAN left them after a search in PBEsol, and corrected for its size", "program": "VASP 6.6.1, with our DFT code for the band gap and the permittivities, and pydefect 0.10.1 for the correction", "known_error": "Seven anion vacancies' levels were 0.2 eV from measured ones on average."}, "notes": ["Charges from +2 to 0 were calculated, in a supercell of 48 atoms whose images lie 9.5 Å apart. There, at one mean-value k-point, away from Γ, VASP relaxed five defect structures with PBEsol, and then, with r²SCAN, the best at each charge that the defect held. A relaxation stops, often at its first step in the second functional, once it is predicted to gain under 4 meV more in the first or 8 meV in the second, and that gain is counted. One that runs out of steps may have up to 50 meV left. The size correction (after Kumagai and Oba) uses a static permittivity of 17 to 21 by axis.", "In our tests on nine oxides of Zn, Cd or main-group metals, DD-RSH-CAM's gap was always wider than the measured one, by 0.7 eV on average. So this gap may be too wide, and levels may lie nearer one edge or both than is given.", "The remaining notes are on the crystal's structure and ground state.", "r²SCAN puts Cu's and Ag's filled d levels too high, so such a compound's gap is typically 0.6 to 1.1 eV too narrow, and can close.", "With spin–orbit coupling a gap in r²SCAN is usually too narrow, so it needn't be nearer the real one than the gap without."], "caution": "Some of these results are doubtful; see the notes after them.", "values": {"host_band_gap_eV": 2.7, "stable_charges": [2, 1, 0], "further_charges_may_be_stable": true, "transition_levels": [{"charges": "+2/+1", "above_valence_band_eV": 0.68, "below_conduction_band_eV": 2.01}, {"charges": "+1/0", "above_valence_band_eV": 1.65, "below_conduction_band_eV": 1.04}]}, "structure": {"origin_choice": 2, "cell": {"a": 4.236, "c": 9.983}, "sites": [["Ag", "2a", 0.75, 0.25, 0], ["La", "2c", 0.25, 0.25, 0.3838], ["O", "2b", 0.75, 0.25, 0.5], ["Te", "2c", 0.25, 0.25, 0.802]], "relaxed_in": "r²SCAN", "starting_structure": "a calculated one, made by putting other elements into a structure from the Materials Project or the Crystallography Open Database and relaxing it with the learned potential PET-OMat"}, "ground_state": {"method": "r²SCAN", "program": "our DFT code", "energy_above_hull_meV_per_atom": 0, "magnetic_order": "none"}, "notes_on_the_results": {"notes": ["VASP then ran DD-RSH-CAM on three of the defect's structures and on the perfect cell, with the atoms held. Those are the states that were stable in r²SCAN or might become so, and the hybrid hasn't tested any other charge. The valence-band top is the perfect cell's highest level, moved by r²SCAN's step from its k-point to the true top, and the gap of 2.7 eV is DD-RSH-CAM's by our DFT code. These values leave out spin–orbit coupling, which narrows the ground state's gap by 0.23 eV. DD-RSH-CAM's share of exact exchange falls from 100% at short range to 13% at long range, which is the inverse of the crystal's electronic permittivity, and is half way between at 0.4 Å.", "As the Fermi level rises through the gap, the defect's charge goes from +2 to +1, then 0. (+2/+1) lies 0.68 eV above the valence-band top and 2.01 eV below the conduction-band bottom. (+1/0) lies 1.65 eV above the valence-band top and 1.04 eV below the conduction-band bottom. No negative state was found to be stable in the gap.", "Counting from the valence-band top, the study from r²SCAN's energies, in HSE06's gap of 2.4 eV, has (+2/+1) at 0.62 eV; (+1/0) at 1.59 eV. That puts (+2/+1) 1.78 eV and (+1/0) 0.81 eV below HSE06's conduction-band bottom.", "At a charge of +2, its 4 nearest La (at first 2.41 Å away) move about 0.25 Å outwards. At a charge of +1, with one unpaired electron and 82% of the atoms' spin on four La, its 4 nearest La (at first 2.41 Å away) move about 0.1 Å outwards. At a charge of 0, its 4 nearest La (at first 2.41 Å away) move about 0.1 Å outwards.", "Much of the conduction-band bottom lies on La, whose 4f levels r²SCAN misplaces, so the defect's levels are less sure than usual. No run was made at a negative charge, since the search stops where PBEsol shows no level of the defect's own for more electrons, so such a state isn't ruled out."]}, "run_times": {"this_property": ["Our DFT code, r²SCAN DFPT permittivity and Born charges with their ground state (8 atoms, 100 k-points, further k-points of its own for the field's response): 22 s on 16 vCPUs (AMD EPYC).", "Our DFT code, RPA@r²SCAN dielectric matrix at one q-point with its ground state (8 atoms, 4 k-points, 747 empty bands, 150 eV screening cutoff): 24 s on 16 vCPUs (Intel Xeon).", "Our DFT code, DD-RSH-CAM single point (8 atoms, 64 k-points): 52 s on 16 vCPUs (Intel Xeon).", "Our DFT code, DD-RSH-CAM's screened stand-in single point with band energies (8 atoms, 64 k-points, bands at 2 k-points): 88 s on 16 vCPUs (Intel Xeon).", "Our DFT code, r²SCAN single point (8 atoms, 64 k-points): 4 s on 4 vCPUs (AMD EPYC).", "Our DFT code, HSE06 single point with band energies (8 atoms, 64 k-points, bands at 2 k-points): 66 s on 16 vCPUs (Intel Xeon).", "Our DFT code, r²SCAN single point with band energies (8 atoms, 147 k-points, bands at 4 k-points): 6 s on 4 vCPUs (AMD EPYC).", "Our DFT code, r²SCAN DFPT Γ-point phonons, permittivity and Born charges with their ground state (8 atoms, 100 k-points, further k-points of its own for the field's response): 32 s on 16 vCPUs (AMD EPYC).", "pydefect, finite-size charge corrections, 7 runs: 2 s each on 4 vCPUs (AMD EPYC), summing to 14 s.", "Its runs, timed or not, include those on the perfect crystal, and the semilocal search for the defect's structures."]}}